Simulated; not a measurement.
{"compound": "W(C2H4)2(CO)4", "formula": "C8H8O4W", "g_per_mol": 352.0, "ligands_with_charges_guessed_from_their_bond_lengths": {"C2H4": "C=C, bound by 2 C", "CO": "[C-]#[O+], bound by 1 C"}, "crystal": "The start is a measured structure (1999, doi:10.1039/a808621d; COD 7051399). As it's used here, it's in Aea2 and is made of molecules, with 2 C8H8O4W in a primitive cell.", "method": "Plane-wave PAW DFT in VASP 6.6.1, at 520 eV, without spin–orbit coupling. rev-vdW-DF2 relaxed the crystal, with its cell and in its starting symmetry unless a mode at Γ proved clearly unstable, and the free molecule. r²SCAN-D4, r²SCAN+rVV10 and, in all but the dearest crystals, PBE0-D4 are single points on those structures. The compound is taken to stay this crystal and to evaporate whole: melting, other crystal forms, the loss of a ligand and decomposition weren't calculated, so a value doesn't show that it can be sublimed. Each molecule is in a cube that keeps it over 9 Å from its images, with a dipole correction. The crystal's k-mesh is 3×3×2 for its energies, in a primitive cell of 6.3×7.0×12.4 Å. PBE0's exact exchange is cut off at 7 Å in both phases. No larger or smaller molecule was tried in the vapour. Every method shares rev-vdW-DF2's harmonic vibrations. The crystal has no thermal expansion or disorder, which overstates the entropy of sublimation and the pressure. The gas is ideal, with one conformer and any mirror image. Above its melting point the real pressure is the liquid's, which is lower. The vibrations come from finite differences, of 0.015 Å in the gas and 0.015 Å in the crystal, in a cell of 126 atoms at one k-point, with Phonopy and no dipole–dipole correction. Imaginary modes count as real, and none as under 8 cm⁻¹. By our own approximation, each group that can turn has a weak further spring, so that its entropy tends to a free rotor's and doesn't grow without limit.", "known_errors": ["In a check against measurements, rev-vdW-DF2 met our marks for enthalpies and temperatures, but missed our mark for changes between like compounds. They're mostly halides, carbonyls, cyclopentadienyls and β-diketonates, with no amide or alkoxide. Some vibrations, single points and gases' shapes were redone after its first scores.", "On 69 measured crystals the enthalpy's mean error was 13% in rev-vdW-DF2, 13% in r²SCAN-D4, 19% in r²SCAN+rVV10 and 11% in PBE0-D4, with biases of +8%, +3%, +17% and +3%. Part of that is the measurements', as two of one compound differ by 13% on average, in the 39 that have several. In rev-vdW-DF2 the change between 92 like pairs was off by 14 kJ/mol (81% of its mean size), with the right sign in 40 of the 53 changes of 10 kJ/mol or more.", "On 29, the kelvins at which a measured pressure is reached were off by 8%, 12%, 8% and 12%, in that order of methods, and the pressures by a mean 1.0, 1.6, 1.0 and 1.7 powers of ten. For the 16 metal-organics, hypothetical packings included, log10 of the calculated pressure over the measured one averaged +1.2, +1.9, +0.1 and +2.4, and 9 M(acac)3's entropies of sublimation were 12 to 20% too high, which r²SCAN+rVV10's high enthalpies offset.", "Hypothetical packings were off by 24% in 25 enthalpies and 15% in 6 temperatures, in rev-vdW-DF2. The worst temperature, ZrBr4's, was off by -44%.", "A second DFT program, our DFT code, repeated 44 early crystals' static energies on the same structures. It differed by a mean 1.5% in r²SCAN+rVV10, but was always lower in rev-vdW-DF2: by 4 to 7% for compounds with carbon, and by up to 18% for halides.", "In small crystals, 680 eV (six tested) or finer grids (five) moved the static energies by 0.6% at most. Another 3 Å on the least vacuum and the mesh's least repeat (eleven) moved them by up to 0.3%, or 2% in SbI3. A larger cell for the vibrations moved six crystals' entropies by up to 1.6%, and their lowest optical modes by up to 7%, but in 39 whose first cell had forces of over 0.04 eV/Å it moved the entropy by up to 6%, and in 17 of those a low mode by 10 to 58%. ", "For a random 30 early molecules of over 35 atoms, a longer search of the gas's shapes, from another seed, gained at most 0.6 kJ/mol (0.3% of the static energy). "], "spin": {"net_unpaired_electrons": "0", "about": "No other spin of the crystal's own molecule was calculated."}, "sublimation": [{"change": "W(C2H4)2(CO)4, crystal → W(C2H4)2(CO)4, gas", "static_energy_kJ_per_mol": {"rev-vdW-DF2": 78.3, "r²SCAN-D4": 73.8, "r²SCAN+rVV10": 84.8, "PBE0-D4": 74.6, "range": "11.0 kJ/mol, 14% of their mean size"}, "enthalpy_at_298_K_kJ_per_mol": {"rev-vdW-DF2": 72.7, "r²SCAN-D4": 68.1, "r²SCAN+rVV10": 79.1, "PBE0-D4": 69.0, "range": "11.0 kJ/mol, 15% of their mean size"}, "entropy_at_298_K_and_1_bar_J_per_mol_K": 197, "zero_point_change_kJ_per_mol": -3.7}], "vapour_pressure_over_the_crystal": {"°C": [-25, 25, 75], "log10_Pa": {"rev-vdW-DF2": [0.0], "r²SCAN-D4": [0.9, 3.3, 5.0], "r²SCAN+rVV10": [-1.4, 1.4, 3.4], "PBE0-D4": [0.7, 3.2, 4.9]}, "K_at_which_it_is_133_Pa_(1_Torr)": {"rev-vdW-DF2": 289, "r²SCAN-D4": 271, "r²SCAN+rVV10": 314, "PBE0-D4": 274, "range": "43 K, 15% of their mean size"}}, "parts_of_the_first_static_energy_kJ_per_mol": {"parting_the_rigid_molecules_in_rev-vdW-DF2": 78.7, "their_relaxing_in_the_gas_in_rev-vdW-DF2": -0.4, "the_D4_term_of_r²SCAN-D4": 45.8, "the_D4_term_of_PBE0-D4": 80.3}, "in_rev-vdW-DF2": {"mean_bonds_Å": {"measured": {"W–C": 2.173}, "relaxed_crystal": {"W–C": 2.186}, "gas": {"W–C": 2.184}}, "crystal": {"density_g_per_cm3": 2.402, "short_contacts_between_molecules_Å": {"C···H": 2.64, "O···H": 2.48, "H···H": 2.18, "W···O": 4.35}, "lowest_optical_modes_at_Γ_cm-1": "18 29 46 60 61 67 69 74 75 77 78 81", "space_group": "Aea2", "hall_symbol": "A 2 -2ab", "cell_Å_and_degrees": [12.408, 6.304, 12.447, 90.0, 90.0, 90.0], "fractional_sites": "W 0.0000 0.0000 0.0022; O 0.1262 0.2396 0.3201; O 0.1009 0.6970 0.1830; C 0.0801 0.3342 0.3858; C 0.0643 0.8083 0.1179; C 0.8836 0.2213 0.4624; C 0.8342 0.8460 0.0431; H 0.9196 0.0694 0.4845; H 0.8551 0.2305 0.3794; H 0.8327 0.7896 0.1260; H 0.7683 0.9525 0.0214"}, "gas": {"W(C2H4)2(CO)4": {"search": "The learned potential OrbMol-v2 relaxed 40 shaken starts, with any groups turned, and no other isomer tried. DFT relaxed the shape that it has in the crystal's start, and the potential's lowest. They ended within 0.3 kJ/mol.", "ligand_atoms_at_bonding_distance": "W has 8 C", "dipole_D": 0.0, "symmetry_within_0.3_Å": {"symmetry_number": 4}, "lowest_modes_cm-1": "56 60 60 75 76 108 108 110 152 152 174 335", "structure_Å": "W 0.000 0.000 0.000; O -0.046 -1.801 2.651; O 2.749 1.345 0.952; O -2.574 -1.554 -1.110; O -0.129 2.009 -2.493; C -0.032 -1.144 1.692; C 1.755 0.854 0.604; C -1.638 -0.994 -0.710; C -0.085 1.284 -1.586; C -1.819 1.150 0.881; C -0.642 1.791 1.337; C 1.240 -1.892 -0.540; C 1.222 -1.049 -1.678; H -2.390 0.523 1.568; H -2.414 1.616 0.093; H -0.319 1.650 2.370; H -0.343 2.743 0.895; H 2.146 -1.958 0.065; H 0.619 -2.790 -0.527; H 2.114 -0.476 -1.936; H 0.587 -1.308 -2.528"}}}, "run_times": ["r²SCAN single point on a molecule, to choose its spin, in VASP (21 atoms): 48 s on 16 vCPUs (AMD EPYC).", "rev-vdW-DF2 relaxation of a crystal and its cell in VASP (42 atoms): 779 s on 16 vCPUs (Intel Xeon).", "rev-vdW-DF2 force constants of a crystal by finite differences in VASP (126 atoms): 3,044 s on 16 vCPUs (AMD EPYC).", "phonons and free energies from the force constants, in Phonopy (42 atoms): 5 s on 4 vCPUs (Intel Xeon).", "single points on a crystal, up to r²SCAN+rVV10, in VASP (42 atoms): 195 s on 16 vCPUs (AMD EPYC).", "single points on a crystal, up to PBE0, in VASP (42 atoms): 1,967 s on 16 vCPUs (AMD EPYC).", "rev-vdW-DF2 single point on a molecule in its crystal's shape, in VASP (21 atoms): 89 s on 16 vCPUs (AMD EPYC).", "a search of a molecule's shapes, with the learned potential OrbMol-v2 (21 atoms): 113 s on 8 vCPUs (AMD EPYC).", "rev-vdW-DF2 relaxation of a molecule in VASP, 2 runs (21 atoms): 507 to 1,271 s each on 16 vCPUs (AMD EPYC).", "rev-vdW-DF2 force constants of a molecule by finite differences in VASP (21 atoms): 986 s on 16 vCPUs (AMD EPYC).", "single points on a molecule, up to r²SCAN+rVV10, in VASP (21 atoms): 206 s on 16 vCPUs (Intel Xeon).", "single points on a molecule, up to PBE0, in VASP (21 atoms): 117 s on 16 vCPUs (AMD EPYC)."]}